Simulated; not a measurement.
{"formula": "Cs4Bi2MnCl12", "space_group": "R-3m", "property": "magnetic ordering temperature, exchange couplings and magnons", "method": {"name": "r²SCAN+U+rVV10 (U = 1.7 eV on Mn) fit to collinear orders' energies, with a classical Monte Carlo", "program": "The DFT code and UppASD 6.0.2", "known_error": "On oxides and fluorides with a U it was mostly too low, and came within a quarter of the measured ordering temperature for 7 of 9 in our first test but only 1 of 11 in a second, where it gave 0.1 to 2 times the measured one, and it was far too high for a ferromagnetic iodide."}, "notes": ["These values belong to the calculated collinear order, which may well not be the real one, and another order would have others.", "The couplings are from the energies of collinear orders, with the relaxed crystal held. 6 runs were made, in cells of up to 38 atoms. The k-meshes have 9 to 16 points.", "The model leaves out anisotropy, which can hold a collinear order against a small gain.", "The Curie–Weiss temperature is much rougher than an ordering temperature, and can have the wrong sign where couplings compete.", "A coupling's neighbours are the number of such pairs that an atom of its first site has, on average.", "With the same couplings, quantum spins S would have mean-field and Curie–Weiss temperatures (S + 1)/S times as large as these classical ones.", "With a U the couplings and magnons may still be too strong. Classical spins order too low, which can hide that in the temperature.", "The values leave out spin–orbit coupling.", "The remaining notes are on the crystal's structure and ground state.", "In our tests on five chlorides and bromides, the gap in r²SCAN with a U was up to 1.5 eV too narrow.", "With spin–orbit coupling a gap in r²SCAN+U+rVV10 is usually too narrow, so it needn't be nearer the real one than the gap without.", "r²SCAN+U+rVV10 can choose the wrong magnetic order, or give one to a crystal that really has none."], "caution": "Some of these results are doubtful; see the notes after them.", "values": {"neel_temperature_K": null, "mean_field_temperature_K": null, "curie_weiss_temperature_K": -1.8, "model_keeps_the_order": false, "magnon_bandwidth_meV": null, "mean_spins_with_what_they_induce_μB": {"Mn": 5.0}, "chief_couplings": [{"pair": "Mn–Mn", "distance_Å": 7.47, "neighbours": 6, "spins": "67% opposed", "J_meV": -0.07}, {"pair": "Mn–Mn", "distance_Å": 12.97, "neighbours": 6, "spins": "33% opposed", "J_meV": -0.01}]}, "structure": {"cell": {"a": 7.474, "c": 36.689}, "sites": [["Cs", "6c", 0, 0, 0.1257], ["Cs", "6c", 0, 0, 0.3763], ["Bi", "6c", 0, 0, 0.2467], ["Mn", "3a", 0, 0, 0], ["Cl", "18h", 0.1586, 0.8414, 0.9605], ["Cl", "18h", 0.1664, 0.8336, 0.208]], "relaxed_in": "r²SCAN+U+rVV10 (U = 1.7 eV on Mn)", "starting_structure": "a calculated one from the Open Quantum Materials Database"}, "ground_state": {"method": "r²SCAN+U+rVV10", "program": "dft", "energy_above_hull_meV_per_atom": 0, "magnetic_order": "antiferromagnetic", "kind_of_order_is_decided_in_this_method": false}, "notes_on_the_results": {"notes": ["They are fitted to E = −Σ J e·e over pairs of unit vectors, so a positive J favours parallel spins. There are 2 couplings, out to 13.0 Å, which take in those of longer bonds. The fit misses the energies by 0.01 meV per spin, where those energies span 0.32 meV per spin.", "All of one atom's couplings add up to: Mn +0.12 meV. In such a sum each counts as positive where it favours this order. In the model, parallel spins lie 0.30 meV per spin above this order, with the structure held.", "Cooled in UppASD, the model ends in a spiral or canted state, 0.04 meV per spin below this order. That gain is 42.0% of the cooled state's energy. In that state the Mn–Mn pairs at 7.47 Å that are parallel in this order have a mean cosine of −0.60, and the Mn–Mn pairs at 7.47 Å that are opposed in this order have a mean cosine of −0.45.", "In a classical Monte Carlo (UppASD) the cooled state orders at 0.27 K, against 0.82 K in mean field. Since that state isn't the collinear order that was calculated, neither of its temperatures is given as a value. In one direction the order has next to no stiffness, so the Monte Carlo's figure depends much on the shape of the sample that was simulated, and isn't given as a value.", "The remaining notes are on the crystal's structure and ground state.", "The magnetic order is undecided, since the lowest states are too close to rank with confidence. The spins lie 7.5 Å or more apart and hardly couple, so they would be paramagnetic at all but the lowest temperatures.", "The gap depends on the order: in r²SCAN+U+rVV10 and on the same k-points, another state, with a net moment of 5.0 μB per formula unit, has a gap that is 0.14 eV narrower.", "The ground state's band edges weren't searched for again with spin–orbit coupling, so its gap with that may be too wide."]}, "run_times": {"this_property": ["r²SCAN+U+rVV10 single point, 6 runs (38 atoms, spin-polarised): from 10 s (9 k-points) to 19 s (12 k-points) on 16 vCPUs (AMD EPYC), summing to 90 s.", "UppASD, classical Heisenberg Monte Carlo temperature scan with the model's ground state (2 spins and 12 couplings per cell, supercells of some thousands of spins): 46 s on 16 vCPUs (AMD EPYC).", "Together these used 36 vCPU-minutes."]}}